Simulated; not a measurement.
{"formula": "Fr2MoBr6", "space_group": "Fm-3m", "property": "relaxed structure and formation energy", "method": {"name": "r²SCAN+U+rVV10 (U = 2.7 eV on Mo)", "program": "dft", "known_error": "On oxides and halides with a U in our tests, it missed measured formation enthalpies by 0.03 eV per atom and volumes by 2% on average."}, "notes": ["A learned potential took the relaxation's first steps, and DFT finished it. No distortion of lower symmetry was looked for, except any that an order of spins or orbitals brings, so the crystal may be unstable against one.", "The values with spin–orbit coupling rest on a further run, with no atom moved and the spins started along c. All the others leave it out.", "The hull is built from a list of measured and predicted phases of these elements, in the same method. Most of those were relaxed by a learned potential and then loosely by DFT, which in a few left the potential's cell as it was.", "The energies of the metals with a U, and of O₂, F₂ and Cl₂, each have a shift that is fitted to measured formation enthalpies.", "The formation energy is relative to bcc Fr (a calculated form, as the solid has never been made), Mo's fitted energy and solid Br₂.", "Our list of phases has no other structure of this formula, so none was compared.", "Nearly all the compounds of Fr from which the hull is built are copies of like elements' compounds, so a missing competing phase is likelier than usual.", "Francium has no stable isotope, so this crystal is radioactive.", "r²SCAN+U+rVV10 can choose the wrong magnetic order, or give one to a crystal that really has none."], "caution": "Some of these results are doubtful; see the notes after them.", "values": {"formation_energy_eV_per_atom": -1.357, "energy_above_hull_meV_per_atom": 1, "band_gap_eV": 0.97, "gap_is_direct": false, "least_direct_gap_eV": 1.13, "density_g_per_cm3": 5.4, "volume_Å3_per_atom": 34.89, "magnetic_order": "ferromagnetic", "kind_of_order_is_decided_in_this_method": false, "net_moment_μB_per_formula_unit": 2.0, "formation_energy_with_spin_orbit_eV_per_atom": -1.355, "band_gap_with_spin_orbit_eV": 0.93, "dimensions_of_bonding": 3, "is_polar": false, "nearest_neighbours_Å": {"Mo–Br": 2.56, "Fr–Br": 3.82}, "neighbours": {"Fr": "12 Br at 3.82 Å [FrBr₁₂ cuboctahedron]", "Mo": "6 Br at 2.56 Å [MoBr₆ octahedron]", "Br": "1 Mo at 2.56 Å and 4 Fr at 3.82 Å"}, "lowest_mixture_of_other_formulas": [{"formula": "Fr3Mo2Br9", "space_group": "P6_3/mmc", "share_of_atoms": 0.778, "formation_energy_eV_per_atom": -1.442, "structure_is_by_analogy": true}, {"formula": "FrBr3", "space_group": "Pnma", "share_of_atoms": 0.222, "formation_energy_eV_per_atom": -1.066, "structure_is_by_analogy": true}], "energy_above_that_mixture_meV_per_atom": 1}, "structure": {"cell": {"a": 10.79}, "sites": [["Fr", "8c", 0.25, 0.25, 0.25], ["Mo", "4a", 0, 0, 0], ["Br", "24e", 0.2377, 0, 0]], "relaxed_in": "r²SCAN+U+rVV10 (U = 2.7 eV on Mo)", "before_relaxation": {"source": "a guess, made by putting other elements into another crystal's structure, with its cell estimated from like compounds, by learned potentials and a fit to DFT's volumes", "space_group": "Fm-3m", "cell": {"a": 10.85}, "sites": [["Fr", "8c", 0.25, 0.25, 0.25], ["Mo", "4a", 0, 0, 0], ["Br", "24e", 0.2371, 0, 0]]}}, "notes_on_the_results": {"notes": ["The relaxed crystal is itself among the listed phases, one built by analogy with a form of Cs₂MoBr₆.", "The magnetic order is undecided, since the lowest states are too close to rank with confidence. The spins lie 7.6 Å or more apart and hardly couple, so they would be paramagnetic at all but the lowest temperatures.", "The gap depends on the order: in r²SCAN+U+rVV10 and on the same k-points, another state, with opposed spins and no net moment, has a gap that is 0.16 eV wider.", "Occupations of the d shells' natural orbitals, out of 1 for each spin, with U = 2.7 eV on Mo: Mo, majority 0.99 × 2, 0.48 × 2, 0.33 and minority 0.40 × 2, 0.18, 0.14 × 2.", "The electrons with a U may settle in several states, and this is the lowest that a search found in this cell. The orbitals with a U have less symmetry than the starting structure, and the atoms were free to follow.", "The band gap is indirect, from X to L. Both edges of the gap belong to the majority spin. The least direct gap within one spin lies at a point near k = (0.67, 0.19, 0.19). Here k is in the reciprocal axes of the conventional cell.", "The gap in r²SCAN+U+rVV10 may be too narrow, but a U on Mo or W can also open a gap in a crystal that is really a metal."]}, "run_times": {"relaxation_and_ground_state": ["The learned potential PET-MAD, first guess at the structure, which DFT may not use (9 atoms): 18 s on 4 vCPUs (AMD EPYC).", "r²SCAN+U+rVV10 single point, 10 runs (9 atoms): from 13 s to 52 s (both of those: 3×3×3 k-mesh, light settings) on 4 vCPUs (Intel Xeon), summing to 5.2 min.", "r²SCAN+U+rVV10 single point, 2 runs (18 atoms, 16 k-points, spin-polarised, light settings): 18 to 25 s each on 16 vCPUs (Intel Xeon).", "r²SCAN+U+rVV10 search for the lowest filling of the orbitals, 2 runs (9 atoms, 2×2×2 k-mesh, spin-polarised, light settings): 25 s to 3.6 min each on 4 vCPUs (Intel Xeon).", "r²SCAN+U+rVV10 relaxation, 2 runs (9 atoms, 3×3×3 k-mesh, spin-polarised): 2.1 min (4 steps) and 2.5 min (5 steps) on 4 vCPUs (Intel Xeon).", "r²SCAN+U+rVV10 relaxation, 3 runs (spin-polarised, 2 steps): from 17 s (9 atoms, 5×5×5 k-mesh) to 1.8 min (18 atoms, 64 k-points) on 16 vCPUs, summing to 2.7 min.", "r²SCAN+U+rVV10 single point with band energies, 3 runs (9 atoms, 128 k-points, spin-polarised): from 12 s (bands at 40 k-points) to 19 s (bands at 60 k-points) on 16 vCPUs, summing to 49 s.", "r²SCAN+U+rVV10 single point with band energies (9 atoms, 50 k-points, bands at 13 k-points, spin-polarised): 72 s on 4 vCPUs (Intel Xeon).", "r²SCAN+U+rVV10+SOC single point with band energies (9 atoms, 50 k-points, bands at 13 k-points): 2.9 min on 16 vCPUs (Intel Xeon).", "Together these used 2.9 vCPU-hours."]}}